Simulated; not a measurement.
{"formula": "Sr2ZnSbP", "space_group": "Cmc2_1", "property": "second-order optical susceptibility", "method": {"name": "r²SCAN perturbation theory to third order, for the electrons at low frequency with the ions held, on the structure from r²SCAN+rVV10", "program": "The DFT code, with our own scripts for the figures over directions", "known_error": "In our tests on CdTe, ZnGeP₂, GaAs and ZnO, whose gaps in r²SCAN are under 1.5 eV, the largest entries were 1.2, 1.2, 1.35 and 3.2 times those measured with infrared light (ZnO's by Zu et al., arXiv:2304.14532), and a smaller entry was far rougher."}, "notes": ["The response has local fields but no excitons, and keeps r²SCAN's own gap, which is about 0.6 eV on its k-mesh, though a mesh can miss the band edges.", "d is half of χ⁽²⁾, in Voigt's notation with x, y and z along a, b and c. Symmetry, and Kleinman's at low frequency, gives the entries that aren't listed, and all change sign in the inverted crystal.", "A powder's d is Kurtz and Perry's root mean square over orientations, which ignores phase matching. The largest d is a size, without its sign.", "The values leave out spin–orbit coupling."], "caution": "The crystal's structure or ground state is in some doubt; see the notes after the results.", "values": {"powder_d_pm_per_V": 12.8, "largest_d_with_pump_and_harmonic_polarised_alike_pm_per_V": 19.6, "light_polarised_for_that_d": "at θ = 58° from z and φ = 0° from x", "d_pm_per_V": {"d31": 18.4, "d33": -10.0, "d32": -9.08}, "refractive_indices_for_light_polarised": {"along a": 3.141, "along b": 2.814, "along c": 2.876}, "miller_ratio_pm_per_V": 0.028}, "structure": {"cell": {"a": 4.351, "b": 18.385, "c": 7.192}, "sites": [["Sr", "4a", 0, 0.0115, 0], ["Sr", "4a", 0, 0.1925, 0.2413], ["Zn", "4a", 0, 0.3741, 0.0696], ["Sb", "4a", 0, 0.1657, 0.7455], ["P", "4a", 0, 0.4282, 0.7765]], "relaxed_in": "r²SCAN+rVV10", "starting_structure": "a calculated one, made by putting other elements into a structure from the Materials Project or the Crystallography Open Database and relaxing it with the learned potential PET-OMat"}, "ground_state": {"method": "r²SCAN+rVV10", "program": "dft", "energy_above_hull_meV_per_atom": 0, "magnetic_order": "none"}, "notes_on_the_results": {"notes": ["Miller's ratio is the powder's d over the cube of the mean linear susceptibility. The run bounds its own numerical error at 0.07 pm/V in an entry of d.", "The remaining notes are on the crystal's structure and ground state.", "In r²SCAN+rVV10, a gap as narrow as this crystal's is often half the real one, or less."]}, "run_times": {"this_property": ["r²SCAN DFPT Raman tensors and χ⁽²⁾ with their ground state (10 atoms, 36 k-points, 972-point k-mesh for the density and further k-points of its own for the field's response): 17 min on 16 vCPUs (Intel Xeon)."]}}